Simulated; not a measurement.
{"formula": "HgF2", "space_group": "Fm-3m", "property": "Bader charges", "method": {"name": "r²SCAN, with Bader's analysis of the density", "program": "our DFT code", "known_error": "In our tests on over 100 crystals, our DFT code's and VASP's mean charges of an element differed by 0.01 e in the median, and by about 0.3 e at most, in perchlorates, where our DFT code's match a calculation with all the electrons."}, "notes": ["A Bader charge is not an oxidation state: in a salt it's usually smaller, and in an alloy it also counts how the atoms share the space.", "Our own script averages the atoms' charges, and gives any maximum of the density on a bond between two like atoms of a non-metal or metalloid to those atoms.", "The values leave out spin–orbit coupling.", "The remaining notes are on the crystal's structure and ground state.", "The gap of a halide in r²SCAN is typically 25 to 35% too narrow, by our tests.", "With spin–orbit coupling a gap in r²SCAN is usually too narrow, so it needn't be nearer the real one than the gap without."], "values": {"mean_charges_e": {"Hg": 1.38, "F": -0.69}, "mean_basin_volumes_Å3": {"Hg": 17.2, "F": 12.7}}, "structure": {"cell": {"a": 5.547}, "sites": [["Hg", "4a", 0, 0, 0], ["F", "8c", 0.25, 0.25, 0.25]], "relaxed_in": "r²SCAN", "starting_structure": "a measured one from the Crystallography Open Database"}, "ground_state": {"method": "r²SCAN", "program": "our DFT code", "energy_above_hull_meV_per_atom": 0, "magnetic_order": "none"}, "run_times": {"this_property": ["Our DFT code, r²SCAN single point with Bader charges (3 atoms, 1,024 k-points): 2 s on 4 vCPUs (AMD EPYC)."]}}